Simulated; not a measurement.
{"formula": "SrSnBr4", "space_group": "C2/m", "property": "one free layer's structure and bands, and the energy to peel it off the crystal", "method": {"name": "r²SCAN+rVV10, with HSE06 for the gap that is marked so", "program": "dft", "known_error": "In our tests its exfoliation energies lay within the wide scatter of measurements for three crystals and 35% under the one measurement for a fourth, the gaps of 11 monolayers were on average a fifth narrower than tunnelling spectra give on a substrate (which itself narrows them), and the ionisation energies of three dichalcogenides were within 0.15 eV of the usual values on a substrate, so that with the narrow gaps their affinities came out 0.4 to 0.6 eV too large, while wide-gap BN's ionisation energy was 1.5 eV too small. Those tests were all without HSE06."}, "notes": ["X lies along the layer's a, and Y along its b.", "The layer's other figures leave out spin–orbit coupling.", "The shortest contact between the crystal's layers is Br–Br.", "The layer was relaxed with about 14 Å of vacuum between its images, keeping its symmetry, and wasn't tested for distortions or unstable vibrations. Its cell is converged to about 0.3% by its stress, with any steps made between relaxations in fixed cells.", "The space group and the ground state are the bulk crystal's, as are the sizes of the errors in the later notes, though their warnings about the method hold for the layer too.", "The remaining notes are on the crystal's structure and ground state.", "The gap of a halide in r²SCAN+rVV10 is typically 25 to 35% too narrow, by our tests."], "caution": "Some of these results are doubtful; see the notes after them.", "values": {"exfoliation_energy_meV_per_Å2": 9.9, "exfoliation_energy_meV_per_atom": 56, "exfoliation_energy_from_a_better_stacking_meV_per_Å2": 10.6, "layer_band_gap_eV": 2.98, "layer_gap_is_direct": false, "layer_least_direct_gap_eV": 3.27, "layer_valence_top_at": "X", "layer_conduction_bottom_at": "Γ", "layer_band_gap_hse06_eV": 3.45, "layer_band_gap_with_spin_orbit_eV": 2.91, "layer_ionisation_energy_eV": 6.62, "layer_electron_affinity_eV": 3.64, "layer_magnetic_order": "none", "layer_thickness_between_outermost_nuclei_Å": 3.23, "layer_strain_when_freed_percent": {"least": -0.3, "greatest": -0.2}, "layer_spacing_in_the_crystal_Å": 6.19, "shortest_contact_between_layers_Å": 3.92}, "structure": {"free_layer": {"layer_group_in_its_standard_setting": "p2/m11", "cell": {"a": 4.418, "b": 7.673, "gamma": 90.0}, "columns": ["element", "x", "y", "height_Å"], "atoms": [["Sr", 0.0, 0.0, 0.0], ["Sn", 0.5, 0.5, 0.0], ["Br", 0.0, 0.3373, -1.613], ["Br", 0.5, 0.8275, -1.612], ["Br", 0.5, 0.1725, 1.612], ["Br", 0.0, 0.6627, 1.613]], "relaxed_in": "r²SCAN+rVV10"}, "bulk_crystal": {"cell": {"a": 14.564, "b": 4.429, "c": 7.697, "beta": 121.79}, "sites": [["Sr", "2a", 0, 0, 0], ["Sn", "2d", 0, 0.5, 0.5], ["Br", "4i", 0.1298, 0, 0.7919], ["Br", "4i", 0.3713, 0, 0.6989]], "relaxed_in": "r²SCAN+rVV10", "starting_structure": "a calculated one, made by putting other elements into a structure from the Materials Project or the Crystallography Open Database and relaxing it with the learned potential PET-OMat"}}, "ground_state": {"method": "r²SCAN+rVV10", "program": "dft", "energy_above_hull_meV_per_atom": 56, "magnetic_order": "none"}, "notes_on_the_results": {"notes": ["By an estimate from runs of rigid layers, the crystal would gain 0.7 meV/Å² by sliding its layers to another stacking.", "Where the edges lie is less sure than the gap, since other valleys may come close.", "In HSE06, by the DFT code, at the same positions and without spin–orbit coupling, the layer's gap is 3.45 eV, indirect by 0.30 eV. The crystal's gap in HSE06 is 3.17 eV.", "In the DFT code's r²SCAN+rVV10, the layer's gap is 2.91 eV with spin–orbit coupling and 2.98 eV without."]}, "run_times": {"this_property": ["r²SCAN+rVV10 single point, 12 runs (6 atoms): from 9 s (12 k-points, cell with vacuum) to 16 s (75 k-points) on 4 vCPUs (Intel Xeon), summing to 2.6 min.", "r²SCAN+rVV10 relaxation in a fixed cell, 4 runs (6 atoms, 15 k-points, cell with vacuum, 4 steps): 16 to 29 s each on 4 vCPUs (Intel Xeon), summing to 91 s.", "r²SCAN+rVV10 single point with band energies, 4 runs (6 atoms, 15 k-points, cell with vacuum): from 5 s (bands at 47 k-points) to 8 s (bands at 45 k-points) on 16 vCPUs (AMD EPYC), summing to 25 s.", "r²SCAN+rVV10 single point with band energies, 2 runs (6 atoms, 15 k-points, bands at 17 k-points, cell with vacuum): 14 s each on 4 vCPUs (Intel Xeon).", "HSE06 single point with band energies (6 atoms, 18 k-points, bands at 4 k-points): 32 s on 32 vCPUs (Intel Xeon).", "HSE06 single point with band energies (6 atoms, 45 k-points, bands at 4 k-points): 15 s on 16 vCPUs (AMD EPYC).", "r²SCAN+rVV10+SOC single point with band energies (6 atoms, 12 k-points, bands at 14 k-points, cell with vacuum): 6 s on 16 vCPUs (AMD EPYC).", "Together these used 48 vCPU-minutes."]}}